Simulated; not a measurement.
{"material": "amorphous SiO₂/largely crystalline HfO₂ with an oxide layer of 50% Sc and 50% Y", "family": "dipole layers between amorphous silica and largely crystalline hafnia", "design": {"dopant": "Y", "codopant": "Sc", "share": 50}, "added_cations_1e14_per_cm2": {"Sc": 3.63, "Y": 3.63}, "method": "Learned potentials made this structure. NEP89 quenched the two films, and PET-MAD relaxed them, and then, with every mass set to 25 u, melted the middle of the stack at 5000 K, held it at 3200 K for 4.5 ps, cooled it to 1400 K in 9 ps and then to 100 K, and relaxed it. r²SCAN at 500 eV (PAW, Γ point, dipole correction) then relaxed it for up to 12 steps, towards 0.12 eV/Å. Atoms tagged 0 stayed where the potentials put them, and those tagged 2 moved as one body. The undoped stacks' and crystalline oxides' values were calculated beforehand in the DFT code, with the same PAW files. A threshold shift is the vacuum step of a blank, which is the same stack with a layer of HfO₂, less this stack's.", "check_against_measurements": "This method missed its check: for six elements, differences between mean shifts were 0.32 V off, where 0.25 was allowed and predicting no change gives 0.44. That supports a large change's direction, and not its size. The other quantities are unchecked. Measured with Sc alone, in other stacks: −0.05 V for a whole film of its oxide, with fixed charge taken out (Adachi et al., ECS Transactions 11(4), 157, 2007). Measured with Y alone, in other stacks: −0.14 V for 0.1 nm of its oxide, and −0.22 V for 0.7 nm (Zheng et al., IEEE Transactions on Electron Devices, 2022).", "limits": "There is no silicon channel, gate metal or fixed charge, and the layer was put at the interface by hand. The potentials have no explicit long-range electrostatics. PET-MAD's energies favour large dipoles more than r²SCAN's do, so it probably exaggerates differences between layers. The slab's free faces can set its gap. The melt's height is fixed by an assumed volume for each oxide, which the added thickness mostly repeats.", "note": "This is one small glass. Its step scatters from glass to glass by 0.6 to 1.2 V, depending on the layer, so only the mean of many is a prediction. A state's shares are as the DFT code divides it among the atoms, and another division would give other shares.", "zero_of_the_shifts": "The blank only adds HfO₂ to HfO₂, which should shift nothing, yet its vacuum step lies 0.26 ± 0.05 V from that of the stack with no layer, for an unknown cause. So the zero of these shifts is unsure by about that much, and those from the blank were mostly more negative than the measured ones.", "threshold_shift_of_all_cells_V": {"mean": -0.287, "standard_error": 0.081, "cells": 128, "mean_from_the_stack_with_no_layer": -0.023}, "r2SCAN": {"vacuum_step_hafnia_less_silica_eV": -0.924, "slab_gap_eV": 4.124, "highest_filled_state_shares": {"O": 0.95, "Si": 0.0, "Hf": 0.02, "Y": 0.01, "Sc": 0.02}, "lowest_empty_state_shares": {"O": 0.39, "Si": 0.0, "Hf": 0.61, "Y": 0.0, "Sc": 0.0}, "threshold_shift_V": -0.999, "largest_force_left_eV_per_angstrom": 0.106, "dopants": {"Sc": {"effective_coordination_number": 5.0, "oxygen_bond_angstrom": 2.093, "share_of_its_oxygens_on_Si": 0.33, "share_of_its_oxygens_on_Hf": 0.57}, "Y": {"effective_coordination_number": 5.11, "oxygen_bond_angstrom": 2.282, "share_of_its_oxygens_on_Si": 0.26, "share_of_its_oxygens_on_Hf": 0.63}}, "Si_O_Si_bridges": 44, "oxygens_on_one_Si": 8, "O_O_bonds": 0}, "structure_from_the_learned_potentials": {"cell_angstrom": [10.5, 10.5, 29.0], "elements": "O O O O O Si O Si O O O O Si O Si O Si O Si O O O O Si O Si Si Si O Si O O O Si O Si Si O Si Si O O Si O O Si O Si O O O O O O O Si Si O O O O Si O O O O O O Si O O Si O O O O Hf O Hf Hf Hf Hf O O O O O O O Hf O O O O O O Hf O Hf Hf O O O O O O Hf O O O O Hf O Hf O O O Hf O Hf O O O O Hf O O O O O Hf Hf Hf O O Hf Hf O O Hf O Hf Hf Hf O Y O O O Sc Sc O Y Sc O O O O Y O Y O O Sc", "tags": "11101000101010011001111111101001000111111101001000110011101000000100001011211122222121222121112122121111212211212121222222112212221211111211211211111111111111111111", "positions_angstrom": [[7.382, 6.018, 12.663], [2.399, 7.709, 9.948], [7.828, 6.764, 10.099], [7.817, 4.798, 8.101], [1.988, 7.096, 16.053], [1.522, 1.25, 6.35], [5.402, 3.393, 7.844], [4.64, 0.647, 6.481], [4.787, 9.912, 13.157], [2.52, 8.545, 5.53], [4.51, 4.322, 9.897], [1.077, 5.396, 6.831], [4.365, 0.428, 9.551], [9.558, 6.74, 8.062], [8.636, 4.002, 6.945], [9.194, 1.283, 9.411], [2.455, 7.769, 11.552], [3.071, 0.876, 6.236], [10.462, 2.067, 8.704], [6.508, 8.282, 11.798], [1.984, 9.158, 12.178], [1.538, 6.587, 12.103], [5.517, 0.022, 15.741], [0.583, 6.976, 15.255], [9.006, 2.903, 11.546], [1.303, 9.551, 13.628], [5.105, 9.002, 11.888], [1.106, 8.886, 6.248], [0.69, 5.518, 14.436], [4.436, 5.568, 5.849], [0.708, 10.421, 5.787], [0.642, 2.869, 9.944], [4.964, 9.688, 5.848], [10.241, 6.297, 6.643], [1.336, 2.779, 5.745], [8.966, 9.806, 12.815], [7.742, 7.273, 11.678], [6.816, 2.313, 10.351], [5.326, 3.054, 10.654], [8.272, 1.624, 10.723], [4.065, 7.636, 11.907], [9.626, 4.993, 10.056], [2.011, 4.146, 6.377], [8.285, 0.34, 11.688], [1.316, 8.785, 7.874], [4.153, 4.334, 8.329], [0.659, 4.191, 12.211], [5.995, 3.208, 6.32], [0.04, 7.7, 5.865], [4.352, 5.691, 7.47], [10.488, 10.398, 13.116], [8.193, 9.828, 14.224], [7.597, 3.036, 6.214], [9.241, 5.176, 5.975], [2.895, 10.277, 9.336], [10.274, 3.81, 10.934], [1.55, 5.267, 13.048], [9.753, 3.099, 7.686], [4.706, 8.062, 16.892], [5.626, 4.54, 5.455], [3.855, 8.33, 7.769], [4.02, 8.399, 6.139], [4.667, 7.1, 5.403], [5.421, 1.825, 5.716], [1.115, 1.322, 7.895], [5.088, 9.817, 10.472], [2.792, 3.655, 7.73], [5.012, 0.698, 8.066], [2.661, 8.774, 8.791], [3.067, 4.83, 5.335], [5.474, 3.742, 12.092], [8.626, 5.834, 9.031], [3.076, 4.947, 13.348], [4.554, 2.907, 18.311], [2.233, 1.99, 23.664], [2.195, 2.997, 19.5], [4.044, 9.591, 19.58], [5.758, 0.364, 19.895], [7.483, 8.387, 23.237], [2.231, 5.801, 22.142], [0.482, 8.388, 23.239], [0.483, 3.137, 23.239], [7.483, 6.914, 21.849], [7.177, 2.518, 18.758], [0.482, 9.639, 21.654], [0.326, 0.427, 17.98], [0.483, 1.666, 21.849], [5.734, 7.242, 23.663], [0.483, 4.389, 21.656], [5.476, 6.953, 18.266], [9.23, 9.681, 23.61], [5.787, 8.341, 19.771], [2.175, 5.547, 19.976], [8.875, 2.256, 16.252], [9.232, 1.99, 23.663], [3.328, 2.681, 15.84], [3.983, 8.387, 23.24], [7.482, 1.664, 21.849], [4.85, 3.995, 16.378], [5.732, 5.801, 22.141], [6.131, 5.515, 16.964], [0.547, 5.444, 17.87], [5.749, 5.288, 19.859], [8.452, 4.641, 14.865], [2.232, 7.24, 23.665], [7.583, 0.15, 17.727], [5.731, 0.552, 22.138], [9.232, 7.24, 23.664], [6.05, 2.432, 16.26], [9.191, 8.353, 19.736], [3.98, 4.387, 21.658], [0.338, 9.647, 19.526], [7.482, 9.638, 21.653], [2.171, 6.73, 18.001], [3.98, 9.637, 21.656], [0.304, 2.997, 17.674], [2.23, 9.682, 23.613], [2.232, 0.552, 22.139], [0.483, 6.915, 21.85], [9.232, 0.552, 22.138], [5.732, 1.991, 23.664], [5.732, 4.433, 23.615], [6.707, 1.754, 13.817], [9.282, 5.602, 20.016], [7.482, 3.136, 23.239], [3.982, 1.665, 21.85], [7.45, 7.652, 17.955], [3.982, 6.913, 21.853], [7.48, 4.388, 21.656], [2.229, 4.432, 23.616], [7.67, 4.253, 19.524], [9.233, 5.801, 22.14], [5.747, 1.239, 17.882], [9.365, 3.029, 19.789], [5.349, 7.264, 14.349], [9.16, 1.651, 18.239], [3.804, 4.251, 19.576], [9.232, 4.43, 23.612], [2.204, 10.483, 20.01], [9.681, 4.241, 16.359], [5.733, 9.682, 23.612], [0.508, 4.175, 19.487], [7.504, 9.343, 19.428], [3.982, 3.136, 23.24], [2.484, 10.104, 14.592], [2.24, 1.717, 17.652], [3.924, 0.278, 17.954], [9.679, 6.771, 16.078], [3.452, 7.763, 19.124], [7.496, 0.801, 15.357], [4.884, 5.725, 13.113], [0.729, 8.062, 18.385], [7.211, 6.436, 15.332], [4.393, 8.848, 15.148], [9.128, 0.344, 19.968], [5.658, 4.592, 14.566], [8.489, 4.868, 17.74], [4.295, 1.81, 10.406], [7.398, 3.688, 13.268], [0.568, 8.227, 14.254], [4.596, 1.381, 14.338], [8.973, 8.273, 12.146], [3.744, 5.33, 17.818], [9.386, 6.896, 18.315]]}, "structure_after_r2SCAN": {"cell_angstrom": [10.5, 10.5, 29.0], "elements": "O O O O O Si O Si O O O O Si O Si O Si O Si O O O O Si O Si Si Si O Si O O O Si O Si Si O Si Si O O Si O O Si O Si O O O O O O O Si Si O O O O Si O O O O O O Si O O Si O O O O Hf O Hf Hf Hf Hf O O O O O O O Hf O O O O O O Hf O Hf Hf O O O O O O Hf O O O O Hf O Hf O O O Hf O Hf O O O O Hf O O O O O Hf Hf Hf O O Hf Hf O O Hf O Hf Hf Hf O Y O O O Sc Sc O Y Sc O O O O Y O Y O O Sc", "tags": "11101000101010011001111111101001000111111101001000110011101000000100001011211122222121222121112122121111212211212121222222112212221211111211211211111111111111111111", "positions_angstrom": [[7.396, 6.007, 12.569], [2.411, 7.669, 9.905], [7.787, 6.771, 10.036], [7.817, 4.798, 8.101], [2.081, 7.121, 15.905], [1.522, 1.25, 6.35], [5.402, 3.393, 7.844], [4.64, 0.647, 6.481], [4.794, 9.899, 13.045], [2.52, 8.545, 5.53], [4.508, 4.286, 9.893], [1.077, 5.396, 6.831], [4.372, 0.403, 9.54], [9.558, 6.74, 8.062], [8.636, 4.002, 6.945], [9.204, 1.266, 9.373], [2.508, 7.724, 11.504], [3.071, 0.876, 6.236], [10.462, 2.067, 8.704], [6.582, 8.315, 11.77], [2.064, 9.122, 12.121], [1.601, 6.541, 12.062], [5.614, -0.002, 15.572], [0.649, 6.985, 15.152], [9.02, 2.869, 11.499], [1.352, 9.541, 13.547], [5.147, 8.967, 11.81], [1.106, 8.886, 6.248], [0.762, 5.487, 14.395], [4.436, 5.568, 5.849], [0.708, 10.421, 5.787], [0.655, 2.879, 9.921], [4.964, 9.688, 5.848], [10.241, 6.297, 6.643], [1.336, 2.779, 5.745], [9.034, 9.742, 12.702], [7.775, 7.268, 11.613], [6.83, 2.27, 10.303], [5.348, 3.016, 10.629], [8.283, 1.586, 10.683], [4.129, 7.592, 11.81], [9.617, 5.001, 10.073], [2.011, 4.146, 6.377], [8.323, 0.279, 11.607], [1.316, 8.785, 7.874], [4.153, 4.334, 8.329], [0.674, 4.16, 12.194], [5.995, 3.208, 6.32], [0.04, 7.7, 5.865], [4.352, 5.691, 7.47], [10.541, 10.371, 12.991], [8.261, 9.704, 14.104], [7.597, 3.036, 6.214], [9.241, 5.176, 5.975], [2.891, 10.273, 9.343], [10.281, 3.8, 10.918], [1.613, 5.22, 13.002], [9.753, 3.099, 7.686], [4.933, 8.0, 16.717], [5.626, 4.54, 5.455], [3.855, 8.33, 7.769], [4.02, 8.399, 6.139], [4.667, 7.1, 5.403], [5.421, 1.825, 5.716], [1.115, 1.322, 7.895], [5.12, 9.752, 10.38], [2.792, 3.655, 7.73], [5.012, 0.698, 8.066], [2.661, 8.774, 8.791], [3.067, 4.83, 5.335], [5.516, 3.7, 12.056], [8.626, 5.834, 9.031], [3.14, 4.889, 13.262], [4.661, 2.798, 18.119], [2.331, 1.873, 23.436], [2.288, 2.893, 19.268], [4.147, 9.492, 19.354], [5.856, 0.267, 19.649], [7.581, 8.27, 23.009], [2.329, 5.684, 21.914], [0.581, 8.271, 23.012], [0.581, 3.02, 23.011], [7.581, 6.797, 21.621], [7.28, 2.432, 18.507], [0.58, 9.522, 21.427], [0.419, 0.314, 17.75], [0.581, 1.549, 21.621], [5.832, 7.125, 23.435], [0.581, 4.272, 21.428], [5.577, 6.861, 18.13], [9.329, 9.564, 23.382], [5.896, 8.255, 19.605], [2.265, 5.441, 19.752], [8.978, 2.19, 16.016], [9.33, 1.873, 23.435], [3.442, 2.604, 15.644], [4.081, 8.27, 23.012], [7.58, 1.548, 21.621], [4.953, 3.925, 16.223], [5.83, 5.684, 21.913], [6.254, 5.394, 16.864], [0.655, 5.336, 17.63], [5.839, 5.186, 19.666], [8.54, 4.682, 14.729], [2.33, 7.124, 23.437], [7.687, 0.072, 17.486], [5.83, 0.435, 21.911], [9.33, 7.123, 23.436], [6.15, 2.369, 16.039], [9.283, 8.274, 19.535], [4.078, 4.27, 21.43], [0.437, 9.561, 19.313], [7.58, 9.521, 21.425], [2.267, 6.619, 17.824], [4.079, 9.52, 21.428], [0.4, 2.886, 17.462], [2.328, 9.565, 23.385], [2.33, 0.435, 21.912], [0.581, 6.798, 21.622], [9.331, 0.435, 21.91], [5.83, 1.874, 23.436], [5.83, 4.316, 23.387], [6.836, 1.701, 13.635], [9.389, 5.495, 19.799], [7.58, 3.02, 23.012], [4.081, 1.548, 21.622], [7.553, 7.556, 17.773], [4.08, 6.797, 21.625], [7.578, 4.271, 21.428], [2.328, 4.315, 23.388], [7.766, 4.152, 19.29], [9.331, 5.684, 21.912], [5.833, 1.141, 17.646], [9.454, 2.928, 19.568], [5.404, 7.253, 14.215], [9.259, 1.557, 18.012], [3.89, 4.137, 19.365], [9.33, 4.313, 23.385], [2.309, 10.383, 19.783], [9.802, 4.164, 16.151], [5.831, 9.566, 23.384], [0.598, 4.063, 19.264], [7.601, 9.254, 19.202], [4.081, 3.02, 23.012], [2.5, 10.096, 14.535], [2.328, 1.601, 17.413], [4.013, 0.17, 17.722], [9.748, 6.825, 15.962], [3.595, 7.653, 18.891], [7.599, 0.736, 15.19], [4.956, 5.712, 13.014], [0.849, 7.934, 18.271], [7.268, 6.442, 15.264], [4.466, 8.851, 15.039], [9.22, 0.254, 19.736], [5.747, 4.585, 14.456], [8.621, 4.776, 17.536], [4.318, 1.767, 10.422], [7.463, 3.682, 13.2], [0.605, 8.201, 14.117], [4.718, 1.392, 14.156], [9.056, 8.224, 12.01], [3.841, 5.233, 17.615], [9.491, 6.812, 18.135]]}, "run_times": ["melt and quench of 2 cells with the learned potential PET-MAD, 64 runs (164 atoms): 2,066 to 5,312 s each on 4 vCPUs (AMD EPYC, Intel Xeon).", "r²SCAN relaxation, 128 runs (164 atoms): 88 to 698 s each on 16 vCPUs (AMD EPYC, Intel Xeon).", "HSE06 single point, 4 runs (164 atoms): 453 to 908 s each on 16 vCPUs (AMD EPYC, Intel Xeon)."]}